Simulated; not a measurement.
{"formula": "Y3Mg3Pd2Ga", "space_group": "P-62m", "property": "optical response and colour of a metal", "method": {"name": "r²SCAN", "program": "our DFT code", "known_error": "In our tests on 21 metals, its reflectance near 633 nm missed the measured one by 4 percentage points in the median, but by 19 to 28 in copper, TiN and AuAl₂, and in an earlier test by 38 in VN."}, "notes": ["The spectrum is that of independent particles, without local fields or spin–orbit coupling. The free electrons' damping isn't calculated, but taken as 0.1 eV. The transitions between bands are smeared by 0.1 eV, and their lifetimes, which would smooth peaks and dips, are left out.", "A reflectance is a flat surface's at normal incidence, and the colour is that of its mirror reflection in daylight. They and ε are means over polarisations. The film is free-standing and has that mean ε, and the sunlight is AM1.5G. The sphere is far smaller than the wavelength, and a value for a range is a mean over photon energy. The dip is the lowest clear local minimum from 390 to 750 nm, and its place is only rough.", "The lowest plasmon is taken as the first energy at which ε₁ rises through zero with an ε₂ under 2, or under 5 if that zero is sharp. The strongest peak of energy loss can lie far higher. Over 8 eV ε₁ often grazes zero, so the plasmon can be many eV wide, and another zero could have counted. Its energy hasn't been tested against measurement."], "values": {"unscreened_plasma_energy_of_free_electrons_eV": 3.79, "least_unscreened_plasma_energy_over_polarisations_eV": 2.69, "polarisation_of_plasmon_and_onset": "along c", "lowest_plasmon_eV": 12.02, "interband_onset_eV": null, "reflectance_percent": {"450 nm": 54, "550 nm": 62, "633 nm": 59, "650 nm": 58}, "permittivity_at_633_nm": {"ε1": -6.0, "ε2": 21}, "dip_in_reflectance": {"wavelength_nm": 420, "reflectance_percent": 50}, "interband_ε2": {"0.5 eV": 74, "0.75 eV": 44, "1 eV": 29, "1.25 eV": 28, "1.5 eV": 24, "2 eV": 20, "3 eV": 10, "5 eV": 6.3}, "plasmonic_quality_−ε1/ε2_at_633_nm": 0.28, "colour_CIELAB": {"L*": 82, "a*": -3, "b*": 6, "C*": 7}, "sunlight_absorbed_by_an_opaque_piece_percent": 37, "daylight_through_a_10_nm_film_percent": 26, "width_of_hyperbolic_range_eV": 0.0, "absorption_of_a_small_sphere_in_water_um2_per_um3": {"400 to 700 nm": 20, "700 to 1350 nm": 5.6}, "mean_interband_ε2_from_800_to_2500_nm": 36}, "structure": {"cell": {"a": 7.45, "c": 4.12}, "sites": [["Y", "3f", 0.4159, 0, 0], ["Mg", "3g", 0.7535, 0, 0.5], ["Pd", "2d", "1/3", "2/3", 0.5], ["Ga", "1a", 0, 0, 0]], "relaxed_in": "r²SCAN", "starting_structure": "a calculated one from the Open Quantum Materials Database"}, "ground_state": {"method": "r²SCAN", "program": "our DFT code", "energy_above_hull_meV_per_atom": 60, "magnetic_order": "none"}, "repeats": [{"of": "a metal's optical spectrum", "report": ["Where the record gives no value, any figure that this repeat has for it isn't a value either.", "Optical spectrum by independent particles, in VASP with r²SCAN, on the structure that r²SCAN relaxed in our DFT code, without local fields or spin–orbit coupling. It takes from our DFT code what the highest bands add to ε₁. The free electrons' damping isn't calculated, but taken as 0.1 eV. VASP smears the transitions by 0.22 eV, against 0.1 in our DFT code, so more of the lowest ones' absorption can show at 0.5 eV.", "The free electrons' plasma energy is 3.79 eV (2.8 across c and 5.3 along c). The plasmon is given for light polarised along c, where the crystal conducts best. With the other transitions, the lowest plasmon lies at 12.46 eV, where that polarisation's ε₁ rises through zero and ε₂, with the free electrons' part, is 0.59.", "The transitions between bands give a mean ε₂ of 81 at 0.5 eV, 32 at 1 eV, 19 at 2 eV, 10 at 3 eV and 6.0 at 5 eV. For light polarised along c, their ε₂ is already over 1 at 0.3 eV, the lowest energy that is looked at, so no onset is given. A clear window, in which it stays under 1 just above the plasmon, is looked for only where the plasmon lies under 5 eV.", "At 633 nm (1.96 eV) the mean ε is −5.9 + 19i, so that −ε₁/ε₂ is 0.30, and a flat surface reflects 59%, as a mean over polarisations. By axis, ε is −7.3 + 22i across c and −3.1 + 13i along c. By axis it reflects 62% across c and 52% along c, a contrast of 10 points.", "It reflects 54% at 450 nm, 60% at 550 nm and 59% at 650 nm. In daylight that is a lightness L* of 81, with a* = −2 (red is positive and green negative) and b* = 4 (yellow is positive and blue negative), for a chroma of 5.", "An opaque piece absorbs 37% of sunlight (AM1.5G), and a free film 10 nm thick, with its ε averaged over directions, would pass 26% of daylight.", "A sphere of it in water, far smaller than the wavelength, has a cross-section for absorption, in μm² for each μm³, of 20 from 400 to 700 nm and 5.5 from 700 to 1350 nm, as means over photon energy. It has no strong, clear peak between 0.5 and 5 eV, but rises to 80 by 5 eV. The sphere's plasmon needs ε₁ near −3.5 and a small ε₂.", "From 800 to 2500 nm the transitions between bands give a mean ε₂ of 38. Within that range their ε₂ is 81 at 0.5 eV, 46 at 0.75 eV, 32 at 1 eV, 27 at 1.25 eV and 23 at 1.5 eV.", "Between 0.3 and 8 eV, ε₁ has opposite signs for two polarisations over no range that is 0.05 eV wide, so it isn't hyperbolic.", "These values are from the mean of the spectra on several k-meshes, whose plasma energies are 3.8, 3.8 and 3.8 eV."]}], "notes_on_the_results": {"notes": ["The free electrons' plasma energy is 3.79 eV (2.7 across c and 5.4 along c). The plasmon is given for light polarised along c, where the crystal conducts best. With the transitions between bands, the lowest plasmon lies at 12.02 eV, where that polarisation's ε₁ rises through zero and ε₂, with the free electrons' part, is 0.60.", "Up to 8 eV, the mean ε₂ of the transitions between bands has a local peak of 3.2 at 7.3 eV. For light polarised along c, the ε₂ of the transitions between bands is already over 1 at 0.3 eV, the lowest energy that is looked at, so no onset is given. A clear window, in which it stays under 1 just above the plasmon, is looked for only where the plasmon lies under 5 eV.", "At 633 nm, by axis, ε is −8.3 + 25i across c and −1.3 + 13i along c. Depending on the polarisation, it reflects 64% across c and 48% along c, a contrast of 16 points.", "Between 0.5 and 5 eV, a small sphere of it in water absorbs with its most prominent peak at 4.56 eV, where its cross-section for each volume is 86 μm² per μm³ and ε is −2.0 + 4.6i for the polarisation that absorbs most. The sphere's plasmon needs ε₁ near −3.5 and a small ε₂."]}, "run_times": {"this_property": ["Our DFT code, r²SCAN single point with independent-particle optics (9 atoms, 396 k-points, 140 bands, k·p interpolation between the k-points): 98 s on 4 vCPUs (AMD EPYC)."]}}